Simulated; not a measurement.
{"series": "P in place of Al at the grain boundaries of CuAl2 (θ phase)", "what_changes": "the boundary", "about": "These values are gathered from the members' own records, and the series may have further members that aren't given here. A pair of members is compared in the methods that have both. The methods disagree on it if two put it in opposite orders, each by more than any stated margin, and it's otherwise too close to tell if one is within that margin. Signs are counted likewise. A percentage is null where the mean size is within the margin. Agreement between methods doesn't show that they're right.", "quantities": [{"quantity": "segregation energy, in eV: the guest's lowest form at the boundary less its lowest in the bulk, so negative where it's bound", "methods_and_checks": ["r²SCAN relaxations, from a learned potential's search, with the other methods as single points on those structures, scaled to their own lattices. They're at 0 K, with one guest in a small periodic cell. A guest is kept to its named sort of site, in the bulk too, though it may prefer another. In our tests on 6 cases in conducting compounds, twice the area moved the lowest segregation energy by 0.03 eV on average (3% of the mean size, and at most 0.05 eV), and the change in the work of separation by 0.02 eV on average (2% of the mean size, and at most 0.03 eV). Harder searches on other potentials found a form over 0.05 eV lower, in the bulk or at the boundary, in 1 of 20 random cases, and on the faces in 1 of 20. The wider cells were of NiAl, RuAl and TiN, the searches were in those, ZrN and TaN, and neither had a silicide or an antisite. Too few measurements could be compared to pass or fail our segregation energies in conducting compounds. Against the only one, a loosely measured free energy in NiAl, r²SCAN bound the guest too strongly, by 438% of the measured size."], "members": [{"member": "(101)[010] symmetric tilt boundary", "r²SCAN": -0.25, "PBEsol": -0.21, "RPBE": -0.19}, {"member": "(112)[1-10] symmetric tilt boundary", "r²SCAN": -0.28, "PBEsol": -0.28, "RPBE": -0.25}, {"member": "Σ5 (310)[001] symmetric tilt boundary", "r²SCAN": -0.51, "PBEsol": -0.49, "RPBE": -0.5}, {"member": "(211) twin boundary", "r²SCAN": -0.34, "PBEsol": -0.3, "RPBE": -0.29}], "agreement": {"margin": 0.05, "all methods": {"on_each_member's_sign": {"agree": 4, "disagree": 0}, "on_each_pair's_order": {"agree": 4, "disagree": 0, "too_close_to_tell": 2}}, "PBEsol against r²SCAN": {"on_each_member's_sign": {"agree": 4, "disagree": 0}, "on_each_pair's_order": {"agree": 4, "disagree": 0, "too_close_to_tell": 2}, "mean_difference": 0.025, "mean_absolute_difference_as_percent_of_the_mean_size": 7.2, "mean_absolute_difference_in_changes_between_members_as_percent_of_their_mean_size": 16.7}, "RPBE against r²SCAN": {"on_each_member's_sign": {"agree": 4, "disagree": 0}, "on_each_pair's_order": {"agree": 4, "disagree": 0, "too_close_to_tell": 2}, "mean_difference": 0.0375, "mean_absolute_difference_as_percent_of_the_mean_size": 10.9, "mean_absolute_difference_in_changes_between_members_as_percent_of_their_mean_size": 20.2}}}, {"quantity": "change in the ideal work of separation, in eV for each guest, when the boundary is parted into two free faces, with the guest in its lowest form on or just under either face", "methods_and_checks": ["r²SCAN relaxations, from a learned potential's search, with the other methods as single points on those structures, scaled to their own lattices. They're at 0 K, with one guest in a small periodic cell. A guest is kept to its named sort of site, in the bulk too, though it may prefer another. In our tests on 6 cases in conducting compounds, twice the area moved the lowest segregation energy by 0.03 eV on average (3% of the mean size, and at most 0.05 eV), and the change in the work of separation by 0.02 eV on average (2% of the mean size, and at most 0.03 eV). Harder searches on other potentials found a form over 0.05 eV lower, in the bulk or at the boundary, in 1 of 20 random cases, and on the faces in 1 of 20. The wider cells were of NiAl, RuAl and TiN, the searches were in those, ZrN and TaN, and neither had a silicide or an antisite. Too few measurements could be compared to pass or fail our changes to cohesion in conducting compounds. r²SCAN had the right sign for 0 of 2 guests that mechanical tests find to strengthen NiAl's boundaries, or for 2 of 2 with the guest left where the cut finds it. No other compound was checked."], "members": [{"member": "(101)[010] symmetric tilt boundary", "r²SCAN": -0.68, "PBEsol": -0.59, "RPBE": -0.66}, {"member": "(112)[1-10] symmetric tilt boundary", "note": "Relaxed again without the guest, the host of the form that the cut leaves ends in another form, 0.23 eV below the clean parted cell in r²SCAN. The guest's energies there count from that host. If it takes that form only once the guest has gone, they're too high by as much. So its faces are metastable, and the value of a guest that disturbs them is unsure by up to about 0.7 eV.", "r²SCAN": -1.37, "PBEsol": -1.24, "RPBE": -1.22}, {"member": "Σ5 (310)[001] symmetric tilt boundary", "r²SCAN": -0.72, "PBEsol": -0.5, "RPBE": -0.72}, {"member": "(211) twin boundary", "note": "A form on the faces that relaxed about 0.1 eV lower isn't counted, since in it the guest or a host's atom moved to the other element's site.", "r²SCAN": -0.76, "PBEsol": -0.53, "RPBE": -0.78}], "agreement": {"margin": 0.05, "all methods": {"on_each_member's_sign": {"agree": 4, "disagree": 0}, "on_each_pair's_order": {"agree": 3, "disagree": 2, "too_close_to_tell": 1}}, "PBEsol against r²SCAN": {"on_each_member's_sign": {"agree": 4, "disagree": 0}, "on_each_pair's_order": {"agree": 3, "disagree": 1, "too_close_to_tell": 2}, "mean_difference": 0.168, "mean_absolute_difference_as_percent_of_the_mean_size": 19.0, "mean_absolute_difference_in_changes_between_members_as_percent_of_their_mean_size": 24.2}, "RPBE against r²SCAN": {"on_each_member's_sign": {"agree": 4, "disagree": 0}, "on_each_pair's_order": {"agree": 4, "disagree": 0, "too_close_to_tell": 2}, "mean_difference": 0.0375, "mean_absolute_difference_as_percent_of_the_mean_size": 5.4, "mean_absolute_difference_in_changes_between_members_as_percent_of_their_mean_size": 25.1}}}]}